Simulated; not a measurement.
{"material": "amorphous Ga₀.₇Tb₀.₃O₁.₅ on 4H-SiC", "family": "amorphous insulators on GaN and silicon carbide", "design": {"channel": "4H-SiC", "host": "Ga", "guest": "Tb", "share": 0.3, "nitrogen": 0}, "what": "one periodic stack of amorphous Ga₀.₇Tb₀.₃O₁.₅ and 4H-SiC(0001), with two interfaces", "formula": "Ga28Tb12C120H24O72Si120", "method": "Quenched from the melt with the learned potential PET-MAD, and partly relaxed in r²SCAN (our DFT code) with the channel's inner planes held. The barriers use this stack's line-up, HSE06 edges for the channel, and dielectric-dependent PBE0 edges for the vibrating glass. The channel is two mirrored halves, whose backs are capped with hydrogen and face each other across a gap.", "check_against_measurements": {"summary": "Barriers for holes were compared with 18 photoemission values from three groups, mostly of simple oxides on GaN. A change of insulator within one group's values was 0.63 eV off, against 1.03 eV for predicting no change, but among the metal oxides alone it was hardly better than predicting no change. Barriers for electrons failed the same check (1.6 eV off, no better than no change), and oxynitrides, the interface's own dipole and the other properties are unchecked.", "properties": {"barrier for holes": {"bar": "missed, with an error in a change of 0.63 eV, where 0.5 was allowed and predicting no change gives 1.03", "least_change_taken_as_resolved": "0.65 eV"}}, "failed": {"barrier for electrons": "an error in a change of 1.63 eV, against a bar of 0.50 and 1.60 for predicting no change"}}, "known_limit": "Against 12 measured cases on GaN and SiC, ten of this method's conduction edges were within about 0.8 eV, as often high as low. MgO's was about 3 eV too low, and that of an oxide of Al and Ti 1.5 eV too high. So a change in the barrier for electrons between insulators was no better than predicting none. Where our DFT code holds a lanthanide's 4f shell in the core, it uses pslibrary's PAW files with an added f projector. That projector was set by agreement with VASP, so a repeat in VASP isn't wholly independent.", "caveats": ["The learned potential treated Tb as Y. DFT has Tb with its 4f shell in the core, so the edges leave out any 4f levels.", "By our own rule, a cell is partly crystallised if its cations' strongest Bragg peak is over half a perfect crystal's. Glassy ones have 0.15 to 0.4 of it, and some lie between.", "The hybrid's gaps of these glasses can miss those of real films by about 2 eV either way. Silica's is 9.9 eV against a measured 8.9 (Afanas'ev and Stesmans, 2000), and MgO's barriers on GaN are 2.3 eV for holes and 0.1 for electrons, against a measured 1.2 and 2.8 (Supardan and colleagues, 2019)."], "quench_ps": 13.8, "partly_crystallised": false, "strongest_bragg_peak_of_the_cations": 0.283, "barriers_ev": {"electrons": -0.609, "holes": 2.572}, "r2scan_gap_at_one_k_point_ev": 2.046, "largest_force_left_ev_angstrom": 0.051, "structure_from_learned_potential": {"lattice_angstrom": [[9.228, 5.328, 0.0], [-9.228, 5.328, 0.0], [0.0, 0.0, 44.39]], "sites_fractional": [["Si", 0.9991, 0.5045, 0.6171], ["Si", 0.1695, 0.838, 0.6169], ["Si", 0.9994, 0.0037, 0.6186], ["Si", 0.1689, 0.337, 0.6186], ["Si", 0.3355, 0.6715, 0.6178], ["Si", 0.3338, 0.1703, 0.6167], ["Si", 0.5004, 0.5061, 0.617], ["Si", 0.6701, 0.8396, 0.6169], ["Si", 0.5003, 0.0055, 0.6187], ["Si", 0.6684, 0.3409, 0.6181], ["Si", 0.8358, 0.6715, 0.6172], ["Si", 0.8361, 0.1743, 0.6174], ["C", 0.1685, 0.6711, 0.6034], ["C", 0.3348, 0.0041, 0.6031], ["C", 0.1661, 0.1694, 0.604], ["C", 0.3331, 0.5036, 0.6033], ["C", 0.5011, 0.8387, 0.6037], ["C", 0.5006, 0.3377, 0.6035], ["C", 0.6692, 0.6707, 0.6032], ["C", 0.8366, 0.0063, 0.6033], ["C", 0.667, 0.1721, 0.6042], ["C", 0.8333, 0.5048, 0.603], ["C", 0.0016, 0.838, 0.6038], ["C", 0.0038, 0.3389, 0.6033], ["Si", 0.1672, 0.6673, 0.5608], ["Si", 0.3338, 0.0005, 0.5606], ["Si", 0.166, 0.1671, 0.561], ["Si", 0.3328, 0.5004, 0.5608], ["Si", 0.4999, 0.8344, 0.561], ["Si", 0.5002, 0.334, 0.5608], ["Si", 0.6671, 0.6671, 0.5607], ["Si", 0.8342, 0.0012, 0.5608], ["Si", 0.6665, 0.1675, 0.5612], ["Si", 0.833, 0.5006, 0.5606], ["Si", 0.0001, 0.8342, 0.5608], ["Si", 0.001, 0.3343, 0.5609], ["C", 0.1667, 0.5, 0.5466], ["C", 0.3333, 0.8333, 0.5466], ["C", 0.1667, 1.0, 0.5466], ["C", 0.3333, 0.3333, 0.5466], ["C", 0.5, 0.6667, 0.5466], ["C", 0.5, 0.1667, 0.5466], ["C", 0.6667, 0.5, 0.5466], ["C", 0.8333, 0.8333, 0.5466], ["C", 0.6667, 1.0, 0.5466], ["C", 0.8333, 0.3333, 0.5466], ["C", 0.0, 0.6667, 0.5466], ["C", 0.0, 0.1667, 0.5466], ["Si", 0.1667, 0.5, 0.5039], ["Si", 0.3333, 0.8333, 0.5039], ["Si", 0.1667, 1.0, 0.5039], ["Si", 0.3333, 0.3333, 0.5039], ["Si", 0.5, 0.6667, 0.5039], ["Si", 0.5, 0.1667, 0.5039], ["Si", 0.6667, 0.5, 0.5039], ["Si", 0.8333, 0.8333, 0.5039], ["Si", 0.6667, 1.0, 0.5039], ["Si", 0.8333, 0.3333, 0.5039], ["Si", 0.0, 0.6667, 0.5039], ["Si", 0.0, 0.1667, 0.5039], ["C", 0.1667, 0.6667, 0.4897], ["C", 0.3333, 0.0, 0.4897], ["C", 0.1667, 0.1667, 0.4897], ["C", 0.3333, 0.5, 0.4897], ["C", 0.5, 0.8333, 0.4897], ["C", 0.5, 0.3333, 0.4897], ["C", 0.6667, 0.6667, 0.4897], ["C", 0.8333, 0.0, 0.4897], ["C", 0.6667, 0.1667, 0.4897], ["C", 0.8333, 0.5, 0.4897], ["C", 0.0, 0.8333, 0.4897], ["C", 0.0, 0.3333, 0.4897], ["Si", 0.1667, 0.6667, 0.4472], ["Si", 0.3333, 0.0, 0.4472], ["Si", 0.1667, 0.1667, 0.4472], ["Si", 0.3333, 0.5, 0.4472], ["Si", 0.5, 0.8333, 0.4472], ["Si", 0.5, 0.3333, 0.4472], ["Si", 0.6667, 0.6667, 0.4472], ["Si", 0.8333, 0.0, 0.4472], ["Si", 0.6667, 0.1667, 0.4472], ["Si", 0.8333, 0.5, 0.4472], ["Si", 0.0, 0.8333, 0.4472], ["Si", 0.0, 0.3333, 0.4472], ["C", 1.0, 0.5, 0.4331], ["C", 0.1667, 0.8333, 0.4331], ["C", 0.0, 0.0, 0.4331], ["C", 0.1667, 0.3333, 0.4331], ["C", 0.3333, 0.6667, 0.4331], ["C", 0.3333, 0.1667, 0.4331], ["C", 0.5, 0.5, 0.4331], ["C", 0.6667, 0.8333, 0.4331], ["C", 0.5, 1.0, 0.4331], ["C", 0.6667, 0.3333, 0.4331], ["C", 0.8333, 0.6667, 0.4331], ["C", 0.8333, 0.1667, 0.4331], ["Si", 1.0, 0.5, 0.3905], ["Si", 0.1667, 0.8333, 0.3905], ["Si", 0.0, 0.0, 0.3905], ["Si", 0.1667, 0.3333, 0.3905], ["Si", 0.3333, 0.6667, 0.3905], ["Si", 0.3333, 0.1667, 0.3905], ["Si", 0.5, 0.5, 0.3905], ["Si", 0.6667, 0.8333, 0.3905], ["Si", 0.5, 1.0, 0.3905], ["Si", 0.6667, 0.3333, 0.3905], ["Si", 0.8333, 0.6667, 0.3905], ["Si", 0.8333, 0.1667, 0.3905], ["C", 0.1667, 0.6667, 0.3763], ["C", 0.3333, 0.0, 0.3763], ["C", 0.1667, 0.1667, 0.3763], ["C", 0.3333, 0.5, 0.3763], ["C", 0.5, 0.8333, 0.3763], ["C", 0.5, 0.3333, 0.3763], ["C", 0.6667, 0.6667, 0.3763], ["C", 0.8333, 0.0, 0.3763], ["C", 0.6667, 0.1667, 0.3763], ["C", 0.8333, 0.5, 0.3763], ["C", 0.0, 0.8333, 0.3763], ["C", 0.0, 0.3333, 0.3763], ["H", 0.1667, 0.6667, 0.3522], ["H", 0.3333, 0.0, 0.3522], ["H", 0.1667, 0.1667, 0.3522], ["H", 0.3333, 0.5, 0.3522], ["H", 0.5, 0.8333, 0.3522], ["H", 0.5, 0.3333, 0.3522], ["H", 0.6667, 0.6667, 0.3522], ["H", 0.8333, 0.0, 0.3522], ["H", 0.6667, 0.1667, 0.3522], ["H", 0.8333, 0.5, 0.3522], ["H", 0.0, 0.8333, 0.3522], ["H", 0.0, 0.3333, 0.3522], ["Si", 0.0026, 0.4984, 0.9985], ["Si", 0.1673, 0.8341, 0.001], ["Si", 0.0012, 0.0017, 0.9996], ["Si", 0.1691, 0.3349, 0.9981], ["Si", 0.3323, 0.6638, 0.9981], ["Si", 0.3356, 0.1674, 0.0025], ["Si", 0.5035, 0.5025, 0.0012], ["Si", 0.6656, 0.8336, 0.9998], ["Si", 0.4968, 0.9969, 0.0017], ["Si", 0.6703, 0.3351, 0.0007], ["Si", 0.8372, 0.6686, 0.9999], ["Si", 0.8298, 0.1644, 0.998], ["C", 0.1673, 0.6665, 0.0135], ["C", 0.3322, 0.9995, 0.0156], ["C", 0.1677, 0.1682, 0.0139], ["C", 0.3342, 0.4994, 0.0138], ["C", 0.4988, 0.83, 0.0142], ["C", 0.5024, 0.3348, 0.0146], ["C", 0.67, 0.6692, 0.0143], ["C", 0.8332, 0.0004, 0.0129], ["C", 0.6668, 0.1659, 0.0142], ["C", 0.8373, 0.5017, 0.0137], ["C", 0.0012, 0.8352, 0.0143], ["C", 0.9991, 0.3302, 0.0127], ["Si", 0.1668, 0.6664, 0.0563], ["Si", 0.3328, 0.9996, 0.0575], ["Si", 0.1665, 0.1672, 0.0566], ["Si", 0.3331, 0.4999, 0.0564], ["Si", 0.4996, 0.8321, 0.0566], ["Si", 0.5004, 0.3337, 0.0571], ["Si", 0.6673, 0.6675, 0.0568], ["Si", 0.8333, 0.0003, 0.0562], ["Si", 0.6674, 0.1667, 0.0566], ["Si", 0.8346, 0.5005, 0.0564], ["Si", 0.0001, 0.8337, 0.0568], ["Si", 0.9996, 0.3325, 0.0558], ["C", 0.1667, 0.5, 0.0708], ["C", 0.3333, 0.8333, 0.0708], ["C", 0.1667, 1.0, 0.0708], ["C", 0.3333, 0.3333, 0.0708], ["C", 0.5, 0.6667, 0.0708], ["C", 0.5, 0.1667, 0.0708], ["C", 0.6667, 0.5, 0.0708], ["C", 0.8333, 0.8333, 0.0708], ["C", 0.6667, 1.0, 0.0708], ["C", 0.8333, 0.3333, 0.0708], ["C", 0.0, 0.6667, 0.0708], ["C", 0.0, 0.1667, 0.0708], ["Si", 0.1667, 0.5, 0.1134], ["Si", 0.3333, 0.8333, 0.1134], ["Si", 0.1667, 1.0, 0.1134], ["Si", 0.3333, 0.3333, 0.1134], ["Si", 0.5, 0.6667, 0.1134], ["Si", 0.5, 0.1667, 0.1134], ["Si", 0.6667, 0.5, 0.1134], ["Si", 0.8333, 0.8333, 0.1134], ["Si", 0.6667, 1.0, 0.1134], ["Si", 0.8333, 0.3333, 0.1134], ["Si", 0.0, 0.6667, 0.1134], ["Si", 0.0, 0.1667, 0.1134], ["C", 0.1667, 0.6667, 0.1277], ["C", 0.3333, 0.0, 0.1277], ["C", 0.1667, 0.1667, 0.1277], ["C", 0.3333, 0.5, 0.1277], ["C", 0.5, 0.8333, 0.1277], ["C", 0.5, 0.3333, 0.1277], ["C", 0.6667, 0.6667, 0.1277], ["C", 0.8333, 0.0, 0.1277], ["C", 0.6667, 0.1667, 0.1277], ["C", 0.8333, 0.5, 0.1277], ["C", 0.0, 0.8333, 0.1277], ["C", 0.0, 0.3333, 0.1277], ["Si", 0.1667, 0.6667, 0.1702], ["Si", 0.3333, 0.0, 0.1702], ["Si", 0.1667, 0.1667, 0.1702], ["Si", 0.3333, 0.5, 0.1702], ["Si", 0.5, 0.8333, 0.1702], ["Si", 0.5, 0.3333, 0.1702], ["Si", 0.6667, 0.6667, 0.1702], ["Si", 0.8333, 0.0, 0.1702], ["Si", 0.6667, 0.1667, 0.1702], ["Si", 0.8333, 0.5, 0.1702], ["Si", 0.0, 0.8333, 0.1702], ["Si", 0.0, 0.3333, 0.1702], ["C", 1.0, 0.5, 0.1842], ["C", 0.1667, 0.8333, 0.1842], ["C", 0.0, 0.0, 0.1842], ["C", 0.1667, 0.3333, 0.1842], ["C", 0.3333, 0.6667, 0.1842], ["C", 0.3333, 0.1667, 0.1842], ["C", 0.5, 0.5, 0.1842], ["C", 0.6667, 0.8333, 0.1842], ["C", 0.5, 1.0, 0.1842], ["C", 0.6667, 0.3333, 0.1842], ["C", 0.8333, 0.6667, 0.1842], ["C", 0.8333, 0.1667, 0.1842], ["Si", 1.0, 0.5, 0.2269], ["Si", 0.1667, 0.8333, 0.2269], ["Si", 0.0, 0.0, 0.2269], ["Si", 0.1667, 0.3333, 0.2269], ["Si", 0.3333, 0.6667, 0.2269], ["Si", 0.3333, 0.1667, 0.2269], ["Si", 0.5, 0.5, 0.2269], ["Si", 0.6667, 0.8333, 0.2269], ["Si", 0.5, 1.0, 0.2269], ["Si", 0.6667, 0.3333, 0.2269], ["Si", 0.8333, 0.6667, 0.2269], ["Si", 0.8333, 0.1667, 0.2269], ["C", 0.1667, 0.6667, 0.2411], ["C", 0.3333, 0.0, 0.2411], ["C", 0.1667, 0.1667, 0.2411], ["C", 0.3333, 0.5, 0.2411], ["C", 0.5, 0.8333, 0.2411], ["C", 0.5, 0.3333, 0.2411], ["C", 0.6667, 0.6667, 0.2411], ["C", 0.8333, 0.0, 0.2411], ["C", 0.6667, 0.1667, 0.2411], ["C", 0.8333, 0.5, 0.2411], ["C", 0.0, 0.8333, 0.2411], ["C", 0.0, 0.3333, 0.2411], ["H", 0.1667, 0.6667, 0.2652], ["H", 0.3333, 0.0, 0.2652], ["H", 0.1667, 0.1667, 0.2652], ["H", 0.3333, 0.5, 0.2652], ["H", 0.5, 0.8333, 0.2652], ["H", 0.5, 0.3333, 0.2652], ["H", 0.6667, 0.6667, 0.2652], ["H", 0.8333, 0.0, 0.2652], ["H", 0.6667, 0.1667, 0.2652], ["H", 0.8333, 0.5, 0.2652], ["H", 0.0, 0.8333, 0.2652], ["H", 0.0, 0.3333, 0.2652], ["Ga", 0.9954, 0.4143, 0.8107], ["O", 0.9963, 0.9978, 0.6568], ["O", 0.5216, 0.1257, 0.914], ["O", 0.3318, 0.1698, 0.6539], ["O", 0.7773, 0.5407, 0.8609], ["Ga", 0.8757, 0.7916, 0.8179], ["Ga", 0.4482, 0.7874, 0.8743], ["O", 0.838, 0.6772, 0.9629], ["O", 0.0475, 0.5711, 0.8363], ["O", 0.1564, 0.8384, 0.758], ["O", 0.3903, 0.8182, 0.8388], ["O", 0.1738, 0.1253, 0.8591], ["Ga", 0.7224, 0.6702, 0.8739], ["O", 0.9917, 0.4786, 0.9027], ["O", 0.9361, 0.2413, 0.7875], ["Tb", 0.6218, 0.9984, 0.9322], ["Tb", 0.185, 0.7632, 0.8072], ["O", 0.1852, 0.9719, 0.7025], ["O", 0.2074, 0.0184, 0.907], ["O", 0.8649, 0.6631, 0.7887], ["O", 0.3476, 0.6909, 0.9053], ["O", 0.898, 0.7516, 0.7127], ["Tb", 0.366, 0.4939, 0.9272], ["Tb", 0.5787, 0.8207, 0.7979], ["O", 0.4528, 0.8871, 0.7153], ["Ga", 0.6949, 0.2782, 0.6891], ["O", 0.3281, 0.4851, 0.7718], ["O", 0.0707, 0.3274, 0.7177], ["O", 0.3779, 0.7858, 0.7779], ["O", 0.1743, 0.851, 0.6543], ["O", 0.7329, 0.9135, 0.7111], ["Ga", 0.5158, 0.2565, 0.9414], ["Ga", 0.7318, 0.1725, 0.7881], ["Ga", 0.0237, 0.8555, 0.6765], ["O", 0.3545, 0.5293, 0.716], ["Ga", 0.4746, 0.0241, 0.8313], ["O", 0.6739, 0.3636, 0.6551], ["Ga", 0.1626, 0.0077, 0.7435], ["O", 0.1853, 0.3616, 0.8998], ["O", 0.3226, 0.6517, 0.9617], ["Ga", 0.6855, 0.678, 0.9461], ["O", 0.0573, 0.8535, 0.8335], ["Ga", 0.7554, 0.5737, 0.6883], ["O", 0.1748, 0.3417, 0.9612], ["O", 0.72, 0.9997, 0.7676], ["Ga", 0.9598, 0.5717, 0.8718], ["O", 0.6632, 0.8299, 0.9619], ["O", 0.8491, 0.9565, 0.818], ["Ga", 0.4996, 0.5332, 0.7461], ["Ga", 0.9635, 0.0863, 0.7865], ["Ga", 0.1815, 0.4758, 0.7454], ["O", 0.4856, 0.9881, 0.9657], ["Ga", 0.7992, 0.8281, 0.7372], ["O", 0.6349, 0.9203, 0.8822], ["Ga", 0.3876, 0.1604, 0.8915], ["O", 0.4964, 0.5111, 0.6536], ["O", 0.9212, 0.1666, 0.878], ["O", 0.0114, 0.4947, 0.9619], ["O", 0.6403, 0.7139, 0.7617], ["O", 0.8162, 0.1531, 0.9602], ["Ga", 0.4951, 0.2365, 0.7455], ["O", 0.6713, 0.6857, 0.8326], ["Ga", 0.3029, 0.8009, 0.7419], ["Tb", 0.3737, 0.3487, 0.6865], ["Ga", 0.0704, 0.9159, 0.8745], ["O", 0.6756, 0.8421, 0.6528], ["Ga", 0.6315, 0.017, 0.7326], ["O", 0.5754, 0.42, 0.7626], ["Tb", 0.5256, 0.7336, 0.6866], ["O", 0.0601, 0.7498, 0.8915], ["O", 0.1667, 0.8441, 0.9635], ["O", 0.5832, 0.1391, 0.7599], ["Tb", 0.9186, 0.1253, 0.6906], ["O", 0.416, 0.3433, 0.8201], ["O", 0.5202, 0.5142, 0.9641], ["O", 0.4904, 0.0119, 0.6558], ["O", 0.1763, 0.3361, 0.6563], ["O", 0.975, 0.9818, 0.7529], ["O", 0.6727, 0.3393, 0.9642], ["O", 0.1458, 0.3773, 0.8307], ["Tb", 0.6616, 0.4656, 0.8117], ["O", 0.8435, 0.1872, 0.6536], ["Tb", 0.9943, 0.312, 0.9286], ["O", 0.855, 0.6874, 0.6553], ["Ga", 0.2877, 0.1384, 0.8251], ["O", 0.1566, 0.1569, 0.7968], ["O", 0.081, 0.534, 0.7764], ["Ga", 0.1693, 0.0079, 0.9468], ["O", 0.3062, 0.1959, 0.7431], ["O", 0.1601, 0.6302, 0.7236], ["O", 0.6135, 0.6428, 0.9077], ["O", 0.3361, 0.6685, 0.6551], ["O", 0.7877, 0.3553, 0.8052], ["Ga", 0.3524, 0.031, 0.6773], ["Ga", 0.1144, 0.2638, 0.8651], ["O", 0.648, 0.046, 0.8216], ["Tb", 0.1511, 0.6754, 0.9301], ["O", 0.8724, 0.8674, 0.8769], ["Ga", 0.2671, 0.3586, 0.803], ["O", 0.4994, 0.2119, 0.7026], ["O", 0.7528, 0.1702, 0.709], ["O", 0.3386, 0.1616, 0.9648], ["O", 0.4442, 0.1487, 0.854], ["O", 0.4407, 0.328, 0.9128], ["O", 0.807, 0.4582, 0.7098], ["Ga", 0.8093, 0.9922, 0.8603], ["O", 0.0132, 0.0082, 0.9626], ["Tb", 0.1458, 0.5063, 0.6818], ["Tb", 0.9473, 0.6036, 0.7472], ["O", 0.3315, 0.0105, 0.8059], ["O", 0.9943, 0.5089, 0.6533], ["O", 0.594, 0.56, 0.7063]]}, "structure_after_r2scan": {"lattice_angstrom": [[9.228, 5.328, 0.0], [-9.228, 5.328, 0.0], [0.0, 0.0, 44.39]], "sites_fractional": [["Si", 0.9977, 0.5032, 0.6168], ["Si", 0.1677, 0.8341, 0.6162], ["Si", 0.9977, 0.9984, 0.6183], ["Si", 0.1689, 0.3326, 0.6177], ["Si", 0.332, 0.6664, 0.618], ["Si", 0.331, 0.1652, 0.616], ["Si", 0.4982, 0.5032, 0.6167], ["Si", 0.6682, 0.8382, 0.6174], ["Si", 0.4986, 0.0026, 0.6186], ["Si", 0.6658, 0.3376, 0.6178], ["Si", 0.8329, 0.6672, 0.6168], ["Si", 0.8357, 0.1734, 0.618], ["C", 0.1671, 0.6682, 0.6031], ["C", 0.3334, 0.0006, 0.6027], ["C", 0.164, 0.1647, 0.6035], ["C", 0.3319, 0.5008, 0.6029], ["C", 0.4987, 0.8353, 0.6041], ["C", 0.4985, 0.3348, 0.6035], ["C", 0.6674, 0.6691, 0.6035], ["C", 0.8353, 0.0047, 0.6038], ["C", 0.6662, 0.1695, 0.6044], ["C", 0.8307, 0.5012, 0.6028], ["C", 0.9994, 0.8337, 0.6035], ["C", 0.0029, 0.337, 0.6035], ["Si", 0.1672, 0.6668, 0.5607], ["Si", 0.3336, 0.9998, 0.5604], ["Si", 0.1655, 0.1661, 0.5607], ["Si", 0.3327, 0.5001, 0.5607], ["Si", 0.4994, 0.8336, 0.5612], ["Si", 0.4999, 0.3336, 0.5607], ["Si", 0.6668, 0.6669, 0.5608], ["Si", 0.8341, 0.0012, 0.561], ["Si", 0.6664, 0.167, 0.5612], ["Si", 0.8325, 0.5, 0.5605], ["Si", 0.9996, 0.8334, 0.5607], ["Si", 0.001, 0.334, 0.5609], ["C", 0.1667, 0.5, 0.5466], ["C", 0.3333, 0.8333, 0.5466], ["C", 0.1667, 1.0, 0.5466], ["C", 0.3333, 0.3333, 0.5466], ["C", 0.5, 0.6667, 0.5466], ["C", 0.5, 0.1667, 0.5466], ["C", 0.6667, 0.5, 0.5466], ["C", 0.8333, 0.8333, 0.5466], ["C", 0.6667, 1.0, 0.5466], ["C", 0.8333, 0.3333, 0.5466], ["C", 0.0, 0.6667, 0.5466], ["C", 0.0, 0.1667, 0.5466], ["Si", 0.1667, 0.5, 0.5039], ["Si", 0.3333, 0.8333, 0.5039], ["Si", 0.1667, 1.0, 0.5039], ["Si", 0.3333, 0.3333, 0.5039], ["Si", 0.5, 0.6667, 0.5039], ["Si", 0.5, 0.1667, 0.5039], ["Si", 0.6667, 0.5, 0.5039], ["Si", 0.8333, 0.8333, 0.5039], ["Si", 0.6667, 1.0, 0.5039], ["Si", 0.8333, 0.3333, 0.5039], ["Si", 0.0, 0.6667, 0.5039], ["Si", 0.0, 0.1667, 0.5039], ["C", 0.1667, 0.6667, 0.4897], ["C", 0.3333, 0.0, 0.4897], ["C", 0.1667, 0.1667, 0.4897], ["C", 0.3333, 0.5, 0.4897], ["C", 0.5, 0.8333, 0.4897], ["C", 0.5, 0.3333, 0.4897], ["C", 0.6667, 0.6667, 0.4897], ["C", 0.8333, 0.0, 0.4897], ["C", 0.6667, 0.1667, 0.4897], ["C", 0.8333, 0.5, 0.4897], ["C", 0.0, 0.8333, 0.4897], ["C", 0.0, 0.3333, 0.4897], ["Si", 0.1667, 0.6667, 0.4472], ["Si", 0.3333, 0.0, 0.4472], ["Si", 0.1667, 0.1667, 0.4472], ["Si", 0.3333, 0.5, 0.4472], ["Si", 0.5, 0.8333, 0.4472], ["Si", 0.5, 0.3333, 0.4472], ["Si", 0.6667, 0.6667, 0.4472], ["Si", 0.8333, 0.0, 0.4472], ["Si", 0.6667, 0.1667, 0.4472], ["Si", 0.8333, 0.5, 0.4472], ["Si", 0.0, 0.8333, 0.4472], ["Si", 0.0, 0.3333, 0.4472], ["C", 1.0, 0.5, 0.4331], ["C", 0.1667, 0.8333, 0.4331], ["C", 0.0, 0.0, 0.4331], ["C", 0.1667, 0.3333, 0.4331], ["C", 0.3333, 0.6667, 0.4331], ["C", 0.3333, 0.1667, 0.4331], ["C", 0.5, 0.5, 0.4331], ["C", 0.6667, 0.8333, 0.4331], ["C", 0.5, 1.0, 0.4331], ["C", 0.6667, 0.3333, 0.4331], ["C", 0.8333, 0.6667, 0.4331], ["C", 0.8333, 0.1667, 0.4331], ["Si", 1.0, 0.5, 0.3905], ["Si", 0.1667, 0.8333, 0.3905], ["Si", 0.0, 0.0, 0.3905], ["Si", 0.1667, 0.3333, 0.3905], ["Si", 0.3333, 0.6667, 0.3905], ["Si", 0.3333, 0.1667, 0.3905], ["Si", 0.5, 0.5, 0.3905], ["Si", 0.6667, 0.8333, 0.3905], ["Si", 0.5, 1.0, 0.3905], ["Si", 0.6667, 0.3333, 0.3905], ["Si", 0.8333, 0.6667, 0.3905], ["Si", 0.8333, 0.1667, 0.3905], ["C", 0.1667, 0.6667, 0.3763], ["C", 0.3333, 0.0, 0.3763], ["C", 0.1667, 0.1667, 0.3763], ["C", 0.3333, 0.5, 0.3763], ["C", 0.5, 0.8333, 0.3763], ["C", 0.5, 0.3333, 0.3763], ["C", 0.6667, 0.6667, 0.3763], ["C", 0.8333, 0.0, 0.3763], ["C", 0.6667, 0.1667, 0.3763], ["C", 0.8333, 0.5, 0.3763], ["C", 0.0, 0.8333, 0.3763], ["C", 0.0, 0.3333, 0.3763], ["H", 0.1667, 0.6667, 0.3522], ["H", 0.3333, 0.0, 0.3522], ["H", 0.1667, 0.1667, 0.3522], ["H", 0.3333, 0.5, 0.3522], ["H", 0.5, 0.8333, 0.3522], ["H", 0.5, 0.3333, 0.3522], ["H", 0.6667, 0.6667, 0.3522], ["H", 0.8333, 0.0, 0.3522], ["H", 0.6667, 0.1667, 0.3522], ["H", 0.8333, 0.5, 0.3522], ["H", 0.0, 0.8333, 0.3522], ["H", 0.0, 0.3333, 0.3522], ["Si", 0.0009, 0.4953, 0.9989], ["Si", 0.166, 0.8311, 0.001], ["Si", 0.0005, 0.9994, 0.9994], ["Si", 0.1688, 0.3328, 0.9987], ["Si", 0.3322, 0.6628, 0.998], ["Si", 0.3345, 0.1645, 0.0021], ["Si", 0.5013, 0.4989, 0.0014], ["Si", 0.6648, 0.83, 1.0], ["Si", 0.4968, 0.9955, 0.0014], ["Si", 0.6687, 0.3328, 0.0004], ["Si", 0.8359, 0.6661, 0.9998], ["Si", 0.8276, 0.1606, 0.9988], ["C", 0.1664, 0.6641, 0.0134], ["C", 0.3316, 0.9971, 0.0153], ["C", 0.1672, 0.166, 0.0139], ["C", 0.3336, 0.4982, 0.0138], ["C", 0.4989, 0.829, 0.014], ["C", 0.5009, 0.3318, 0.0145], ["C", 0.6684, 0.6659, 0.0143], ["C", 0.8324, 0.9973, 0.0131], ["C", 0.6657, 0.1645, 0.0142], ["C", 0.8359, 0.4993, 0.0135], ["C", 0.0002, 0.8329, 0.0142], ["C", 0.9982, 0.3275, 0.0128], ["Si", 0.1667, 0.6661, 0.0562], ["Si", 0.3327, 0.9992, 0.0573], ["Si", 0.1666, 0.1667, 0.0566], ["Si", 0.3331, 0.4998, 0.0564], ["Si", 0.4995, 0.8319, 0.0565], ["Si", 0.5, 0.333, 0.057], ["Si", 0.6671, 0.6669, 0.0568], ["Si", 0.8332, 0.9996, 0.0563], ["Si", 0.667, 0.1665, 0.0566], ["Si", 0.8342, 0.5001, 0.0563], ["Si", 0.9998, 0.8332, 0.0567], ["Si", 0.9993, 0.3319, 0.056], ["C", 0.1667, 0.5, 0.0708], ["C", 0.3333, 0.8333, 0.0708], ["C", 0.1667, 1.0, 0.0708], ["C", 0.3333, 0.3333, 0.0708], ["C", 0.5, 0.6667, 0.0708], ["C", 0.5, 0.1667, 0.0708], ["C", 0.6667, 0.5, 0.0708], ["C", 0.8333, 0.8333, 0.0708], ["C", 0.6667, 1.0, 0.0708], ["C", 0.8333, 0.3333, 0.0708], ["C", 0.0, 0.6667, 0.0708], ["C", 0.0, 0.1667, 0.0708], ["Si", 0.1667, 0.5, 0.1134], ["Si", 0.3333, 0.8333, 0.1134], ["Si", 0.1667, 1.0, 0.1134], ["Si", 0.3333, 0.3333, 0.1134], ["Si", 0.5, 0.6667, 0.1134], ["Si", 0.5, 0.1667, 0.1134], ["Si", 0.6667, 0.5, 0.1134], ["Si", 0.8333, 0.8333, 0.1134], ["Si", 0.6667, 1.0, 0.1134], ["Si", 0.8333, 0.3333, 0.1134], ["Si", 0.0, 0.6667, 0.1134], ["Si", 0.0, 0.1667, 0.1134], ["C", 0.1667, 0.6667, 0.1277], ["C", 0.3333, 0.0, 0.1277], ["C", 0.1667, 0.1667, 0.1277], ["C", 0.3333, 0.5, 0.1277], ["C", 0.5, 0.8333, 0.1277], ["C", 0.5, 0.3333, 0.1277], ["C", 0.6667, 0.6667, 0.1277], ["C", 0.8333, 0.0, 0.1277], ["C", 0.6667, 0.1667, 0.1277], ["C", 0.8333, 0.5, 0.1277], ["C", 0.0, 0.8333, 0.1277], ["C", 0.0, 0.3333, 0.1277], ["Si", 0.1667, 0.6667, 0.1702], ["Si", 0.3333, 0.0, 0.1702], ["Si", 0.1667, 0.1667, 0.1702], ["Si", 0.3333, 0.5, 0.1702], ["Si", 0.5, 0.8333, 0.1702], ["Si", 0.5, 0.3333, 0.1702], ["Si", 0.6667, 0.6667, 0.1702], ["Si", 0.8333, 0.0, 0.1702], ["Si", 0.6667, 0.1667, 0.1702], ["Si", 0.8333, 0.5, 0.1702], ["Si", 0.0, 0.8333, 0.1702], ["Si", 0.0, 0.3333, 0.1702], ["C", 1.0, 0.5, 0.1842], ["C", 0.1667, 0.8333, 0.1842], ["C", 0.0, 0.0, 0.1842], ["C", 0.1667, 0.3333, 0.1842], ["C", 0.3333, 0.6667, 0.1842], ["C", 0.3333, 0.1667, 0.1842], ["C", 0.5, 0.5, 0.1842], ["C", 0.6667, 0.8333, 0.1842], ["C", 0.5, 1.0, 0.1842], ["C", 0.6667, 0.3333, 0.1842], ["C", 0.8333, 0.6667, 0.1842], ["C", 0.8333, 0.1667, 0.1842], ["Si", 1.0, 0.5, 0.2269], ["Si", 0.1667, 0.8333, 0.2269], ["Si", 0.0, 0.0, 0.2269], ["Si", 0.1667, 0.3333, 0.2269], ["Si", 0.3333, 0.6667, 0.2269], ["Si", 0.3333, 0.1667, 0.2269], ["Si", 0.5, 0.5, 0.2269], ["Si", 0.6667, 0.8333, 0.2269], ["Si", 0.5, 1.0, 0.2269], ["Si", 0.6667, 0.3333, 0.2269], ["Si", 0.8333, 0.6667, 0.2269], ["Si", 0.8333, 0.1667, 0.2269], ["C", 0.1667, 0.6667, 0.2411], ["C", 0.3333, 0.0, 0.2411], ["C", 0.1667, 0.1667, 0.2411], ["C", 0.3333, 0.5, 0.2411], ["C", 0.5, 0.8333, 0.2411], ["C", 0.5, 0.3333, 0.2411], ["C", 0.6667, 0.6667, 0.2411], ["C", 0.8333, 0.0, 0.2411], ["C", 0.6667, 0.1667, 0.2411], ["C", 0.8333, 0.5, 0.2411], ["C", 0.0, 0.8333, 0.2411], ["C", 0.0, 0.3333, 0.2411], ["H", 0.1667, 0.6667, 0.2652], ["H", 0.3333, 0.0, 0.2652], ["H", 0.1667, 0.1667, 0.2652], ["H", 0.3333, 0.5, 0.2652], ["H", 0.5, 0.8333, 0.2652], ["H", 0.5, 0.3333, 0.2652], ["H", 0.6667, 0.6667, 0.2652], ["H", 0.8333, 0.0, 0.2652], ["H", 0.6667, 0.1667, 0.2652], ["H", 0.8333, 0.5, 0.2652], ["H", 0.0, 0.8333, 0.2652], ["H", 0.0, 0.3333, 0.2652], ["Ga", 0.9804, 0.3792, 0.8107], ["O", 0.9916, 0.9842, 0.6563], ["O", 0.5232, 0.1117, 0.9131], ["O", 0.3254, 0.1576, 0.6531], ["O", 0.7689, 0.5149, 0.8612], ["Ga", 0.8611, 0.7575, 0.818], ["Ga", 0.4331, 0.7584, 0.8744], ["O", 0.8353, 0.673, 0.9627], ["O", 0.0304, 0.5366, 0.8359], ["O", 0.1421, 0.802, 0.7565], ["O", 0.3721, 0.7841, 0.8386], ["O", 0.1501, 0.0913, 0.8578], ["Ga", 0.7115, 0.6415, 0.8743], ["O", 0.986, 0.4606, 0.9033], ["O", 0.9187, 0.2045, 0.788], ["Tb", 0.6238, 0.9855, 0.9325], ["Tb", 0.1674, 0.728, 0.8066], ["O", 0.1705, 0.9543, 0.7022], ["O", 0.2012, 0.9996, 0.9071], ["O", 0.8513, 0.6298, 0.7887], ["O", 0.3265, 0.6506, 0.9035], ["O", 0.8888, 0.7189, 0.7123], ["Tb", 0.3585, 0.4701, 0.9265], ["Tb", 0.5644, 0.7849, 0.7984], ["O", 0.4411, 0.8493, 0.7155], ["Ga", 0.6795, 0.2427, 0.6868], ["O", 0.3148, 0.4498, 0.7715], ["O", 0.0586, 0.2933, 0.7169], ["O", 0.3638, 0.7513, 0.778], ["O", 0.1713, 0.8446, 0.6537], ["O", 0.7239, 0.8801, 0.7118], ["Ga", 0.5149, 0.2402, 0.941], ["Ga", 0.7159, 0.1379, 0.7883], ["Ga", 0.013, 0.8351, 0.6761], ["O", 0.347, 0.5003, 0.716], ["Ga", 0.4545, 0.9874, 0.8304], ["O", 0.6679, 0.3551, 0.6554], ["Ga", 0.1496, 0.9747, 0.744], ["O", 0.1707, 0.3233, 0.9005], ["O", 0.3241, 0.6531, 0.9614], ["Ga", 0.6788, 0.6666, 0.9463], ["O", 0.0436, 0.823, 0.8329], ["Ga", 0.7485, 0.5386, 0.6861], ["O", 0.1754, 0.3386, 0.9617], ["O", 0.7043, 0.9648, 0.7679], ["Ga", 0.9528, 0.5479, 0.8719], ["O", 0.6611, 0.8223, 0.9618], ["O", 0.8319, 0.9208, 0.818], ["Ga", 0.4894, 0.5007, 0.7457], ["Ga", 0.9465, 0.05, 0.7867], ["Ga", 0.1691, 0.4398, 0.7449], ["O", 0.4886, 0.99, 0.9653], ["Ga", 0.7891, 0.7909, 0.737], ["O", 0.6192, 0.8906, 0.882], ["Ga", 0.3836, 0.1374, 0.8917], ["O", 0.4937, 0.5075, 0.6535], ["O", 0.9022, 0.1389, 0.8765], ["O", 0.0084, 0.4871, 0.9623], ["O", 0.6274, 0.6804, 0.7614], ["O", 0.8103, 0.1438, 0.961], ["Ga", 0.4835, 0.2046, 0.7451], ["O", 0.6558, 0.6506, 0.8328], ["Ga", 0.2904, 0.7651, 0.7419], ["Tb", 0.3695, 0.3334, 0.6856], ["Ga", 0.0604, 0.893, 0.874], ["O", 0.6736, 0.8453, 0.6535], ["Ga", 0.6167, 0.9814, 0.733], ["O", 0.5662, 0.3887, 0.762], ["Tb", 0.5202, 0.7065, 0.6858], ["O", 0.0573, 0.7302, 0.8901], ["O", 0.164, 0.838, 0.9634], ["O", 0.5709, 0.1064, 0.7594], ["Tb", 0.9001, 0.0921, 0.6899], ["O", 0.4004, 0.3074, 0.8199], ["O", 0.5152, 0.5069, 0.9642], ["O", 0.4901, 0.0138, 0.6557], ["O", 0.1795, 0.3274, 0.6551], ["O", 0.9607, 0.943, 0.754], ["O", 0.6701, 0.3362, 0.9637], ["O", 0.1329, 0.3464, 0.8306], ["Tb", 0.6467, 0.4317, 0.8121], ["O", 0.8439, 0.1913, 0.6546], ["Tb", 0.9904, 0.2988, 0.9305], ["O", 0.8464, 0.6748, 0.6551], ["Ga", 0.2672, 0.1014, 0.8245], ["O", 0.1397, 0.1245, 0.7965], ["O", 0.0658, 0.4958, 0.776], ["Ga", 0.166, 0.0007, 0.9468], ["O", 0.2951, 0.1605, 0.7451], ["O", 0.1483, 0.5944, 0.7238], ["O", 0.6057, 0.623, 0.9079], ["O", 0.3268, 0.6545, 0.6552], ["O", 0.7721, 0.321, 0.8052], ["Ga", 0.3384, 0.015, 0.6763], ["Ga", 0.0968, 0.233, 0.8654], ["O", 0.6295, 0.0115, 0.8215], ["Tb", 0.1476, 0.6637, 0.9307], ["O", 0.8598, 0.8392, 0.8766], ["Ga", 0.2524, 0.3249, 0.8029], ["O", 0.4866, 0.1865, 0.702], ["O", 0.7288, 0.1293, 0.7077], ["O", 0.3365, 0.1565, 0.9642], ["O", 0.4155, 0.1039, 0.8538], ["O", 0.4394, 0.3097, 0.9114], ["O", 0.8001, 0.4236, 0.7082], ["Ga", 0.7941, 0.9619, 0.8602], ["O", 0.0121, 0.0064, 0.9623], ["Tb", 0.13, 0.4792, 0.6807], ["Tb", 0.932, 0.5662, 0.7468], ["O", 0.3147, 0.9772, 0.8045], ["O", 0.992, 0.5111, 0.6529], ["O", 0.5892, 0.5284, 0.7057]]}, "definitions": "The barrier for holes is the channel's valence edge less the insulator's, and that for electrons is the insulator's conduction edge less the channel's. By our own rule, the glass's valence edge passes over one filled level for every 20 anions, which in oxides usually puts it 0.2 to 0.7 eV under the highest, and with nitrogen can put it further. Its conduction edge passes over up to as many empty levels that are spread over fewer than ten atoms.", "run_times": ["r²SCAN and HSE06 on the channel's crystal in our DFT code (8 atoms): 8 s on 16 vCPUs (Intel Xeon).", "melt, quench and vibrations of the glass with PET-MAD, 6 runs (115 atoms): 1,170 to 2,497 s each on 4 vCPUs (AMD EPYC, Intel Xeon).", "r²SCAN relaxation of the glass in our DFT code, 6 runs (115 atoms): 179 to 767 s each on 16 vCPUs (Intel Xeon).", "levels of the glass in our DFT code, once with HSE06 and twice with dielectric-dependent PBE0, 6 runs (115 atoms): 615 to 2,242 s each on 16 vCPUs (Intel Xeon).", "melt and quench of the insulator on the channel with PET-MAD, 10 runs (280 atoms): 1,416 to 3,960 s each on 16 vCPUs (AMD EPYC).", "r²SCAN relaxation of the stack in our DFT code, 10 runs (376 atoms): 241 to 422 s each on 16 vCPUs (Intel Xeon)."]}